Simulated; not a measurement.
{"formula": "CrRu6Ga5", "space_group": "Cmmm", "property": "relaxed structure and formation energy", "method": {"name": "r²SCAN", "program": "dft", "known_error": "On magnetic metals in our tests, it missed measured formation enthalpies by 0.08 eV per atom and volumes by 2% on average. Its competing phases and elements may have used any of our builds. Put on one zero, their energies agreed within 0.13 meV per atom in nine of ten, but about one magnetic run in fifty ended in another state."}, "notes": ["A learned potential took the relaxation's first steps, and DFT finished it. No distortion of lower symmetry was looked for, except any that an order of spins or orbitals brings, so the crystal may be unstable against one.", "The hull is built from a list of measured and predicted phases of these elements, in the same method. Most of those were relaxed by a learned potential and then loosely by DFT, which in a few left the potential's cell as it was.", "In our tests the cohesive energies of 22 transition metals missed by 0.4 eV per atom on average, and a compound carries its elements' errors in proportion.", "The states at the Fermi level are averaged over about 0.1 eV.", "A label such as Ru1 counts that element's sites, in the structure's order.", "r²SCAN puts the magnetic metals Cr, Fe and Co too low in energy beside many of their compounds, so one that has been made can seem unstable, most of all where that element is among its competing phases. In our tests, the formation energies of CoSb, Co₂P, Zr₂Co, HfCo₂, FeGe, FeSi and Cr₃Si lay about 0.1 to 0.2 eV per atom above measured ones, but those of Pt's alloys with Cr or Fe (CrPt₃, FePt, FePt₃ and Fe₃Pt) lay about as far below.", "r²SCAN can give a metal moments that are too large, or that the real one lacks, and can choose the wrong order."], "values": {"formation_energy_eV_per_atom": -0.297, "energy_above_hull_meV_per_atom": 0, "cohesive_energy_eV_per_atom": 4.92, "band_gap_eV": 0.0, "states_at_fermi_level_per_eV_per_atom": 0.76, "unenhanced_sommerfeld_coefficient_mJ_per_K2_per_mol_of_atoms": 1.8, "density_g_per_cm3": 10.35, "volume_Å3_per_atom": 13.47, "magnetic_order": "ferromagnetic", "kind_of_order_is_decided_in_this_method": true, "net_moment_μB_per_formula_unit": 1.09, "dimensions_of_bonding": 3, "is_polar": false, "nearest_neighbours_Å": {"Ru–Ga": 2.56, "Cr–Ru": 2.61}, "neighbours": {"Cr": "8 Ru at 2.61 Å and 6 Ga (4 at 2.95 and 2 at 3.00 Å)", "Ru1": "6 Ga (2 at 2.56, 2 at 2.57 and 2 at 2.58 Å), 2 Cr at 2.61 Å and 6 Ru (1 at 2.94, 4 at 3.01 and 1 at 3.06 Å)", "Ru2": "7 Ga at 2.59 to 2.63 Å, 1 Cr at 2.61 Å and 6 Ru (2 at 2.96, 1 at 3.00 and 3 at 3.01 Å)", "Ga1": "8 Ru (4 at 2.58 and 4 at 2.62 Å), 4 Ga at 2.98 Å and 2 Cr at 3.00 Å", "Ga2": "8 Ru (2 at 2.56, 4 at 2.60 and 2 at 2.63 Å), 2 Cr at 2.95 Å and 4 Ga (2 at 3.00 and 2 at 3.09 Å)", "Ga3": "8 Ru (2 at 2.57, 2 at 2.59 and 4 at 2.60 Å) and 6 Ga (2 at 2.98, 2 at 3.00 and 2 at 3.02 Å)"}, "lowest_mixture_of_other_formulas": [{"formula": "CrRu4Ga3", "space_group": "I4/mmm", "share_of_atoms": 0.667, "formation_energy_eV_per_atom": -0.276, "structure_is_from": "Alexandria"}, {"formula": "RuGa2", "space_group": "Fddd", "share_of_atoms": 0.25, "formation_energy_eV_per_atom": -0.439, "structure_is_from": "the Materials Project"}, {"formula": "Ru", "share_of_atoms": 0.083}], "energy_above_that_mixture_meV_per_atom": -3}, "structure": {"cell": {"a": 4.24, "b": 12.698, "c": 6.004}, "sites": [["Cr", "2a", 0, 0, 0], ["Ru", "4l", 0, 0.5, 0.2548], ["Ru", "8n", 0, 0.1685, 0.2496], ["Ga", "2d", 0, 0, 0.5], ["Ga", "4i", 0, 0.3384, 0], ["Ga", "4j", 0, 0.3345, 0.5]], "relaxed_in": "r²SCAN", "before_relaxation": {"source": "a calculated one from the Alexandria database", "space_group": "Cmmm", "cell": {"a": 4.27, "b": 12.798, "c": 6.053}, "sites": [["Cr", "2a", 0, 0, 0], ["Ru", "4l", 0, 0.5, 0.251], ["Ru", "8n", 0, 0.1669, 0.249], ["Ga", "2d", 0, 0, 0.5], ["Ga", "4i", 0, 0.3372, 0], ["Ga", "4j", 0, 0.3344, 0.5]]}}, "notes_on_the_results": {"notes": ["The formation energy is relative to antiferromagnetic bcc Cr, hcp Ru and α-Ga.", "Another structure of this formula, one built by analogy with a form of VRu₆Ga₅, in space group Immm, lies 4 meV per atom below the crystal, which counts as a tie, and has nearly the same volume."]}, "run_times": {"relaxation_and_ground_state": ["The learned potential PET-OMat, first guess at the structure, which DFT may not use (12 atoms): 8 s on 4 vCPUs (AMD EPYC).", "r²SCAN single point, 2 runs (12 atoms): 13 s (270 k-points, light settings) and 24 s (72 k-points, spin-polarised) on 4 vCPUs.", "r²SCAN single point, 15 runs (spin-polarised): from 10 s (12 atoms, 320 k-points, light settings) to 90 s (48 atoms, 160 k-points) on 16 vCPUs (AMD EPYC), summing to 6.5 min.", "r²SCAN relaxation, 5 runs (spin-polarised): from 16 s (12 atoms, 216 k-points, 5 steps) to 2.1 min (48 atoms, 160 k-points, 4 steps) on 16 vCPUs (AMD EPYC), summing to 4.8 min.", "r²SCAN single point with band energies (12 atoms, 640 k-points, bands at 220 k-points, spin-polarised): 35 s on 16 vCPUs (AMD EPYC).", "Together these used 3.2 vCPU-hours."]}}